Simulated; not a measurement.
{"material": "amorphous Zn₇₇W₁₄Ga₉ oxide", "nominal_atomic_percent": {"Ga": 3.87, "O": 56.99, "W": 6.02, "Zn": 33.12}, "how_its_cells_were_made": "The learned potential PET-MAD-S 1.6 cooled 6 melts of about 100 atoms (starting temperature 2100 to 2700 K) at 47 to 59 K/ps, with its pressure corrected to DFT's, to 45% of their starting temperature, and then to 300 K in a few ps. VASP, in r²SCAN+rVV10 without spin, then relaxed each glass's atoms and volume at 0 K. Springs kept the hot anions from pairing. So fast a quench leaves more disorder than a real glass has, and the composition may really crystallise or unmix.", "cell": "Number 3 of 6. One cell's values scatter about the glass's.", "atoms_in_the_cell": {"Ga": 4, "O": 57, "W": 6, "Zn": 33}, "structure": {"method": "A learned potential's quench, last relaxed in r²SCAN+rVV10 by our DFT code.", "cubic_cell_side_angstrom": 10.801, "positions_angstrom": {"Ga": [[3.44, 2.04, 3.74], [8.56, 10.72, 4.69], [4.89, 0.82, 9.13], [3.97, 4.98, 2.78]], "O": [[7.51, 4.06, 7.01], [8.05, 2.25, 9.4], [4.44, 8.58, 5.56], [2.89, 10.55, 1.94], [8.7, 9.68, 2.97], [0.01, 7.69, 7.46], [4.3, 0.13, 7.48], [10.23, 3.55, 2.88], [4.92, 2.64, 9.45], [6.79, 10.29, 5.02], [2.74, 7.72, 7.94], [4.58, 5.57, 4.47], [0.52, 9.6, 1.02], [0.89, 6.76, 10.32], [6.61, 0.15, 9.67], [5.01, 8.75, 2.63], [1.77, 2.44, 2.96], [3.91, 10.69, 10.37], [3.01, 3.73, 10.76], [5.25, 5.56, 1.57], [4.24, 4.59, 7.72], [1.37, 10.63, 6.46], [6.33, 5.01, 9.75], [3.59, 6.05, 9.84], [8.76, 1.11, 6.45], [6.48, 0.04, 1.72], [7.29, 7.46, 3.68], [3.34, 2.58, 5.51], [1.57, 4.82, 8.46], [10.26, 6.57, 3.82], [6.97, 3.04, 1.18], [10.02, 0.94, 8.61], [10.13, 4.96, 6.45], [6.23, 2.11, 4.61], [7.67, 4.4, 4.06], [1.97, 8.3, 4.16], [4.43, 3.17, 2.66], [0.34, 0.31, 3.53], [1.79, 9.36, 9.52], [4.16, 0.4, 4.19], [9.32, 1.32, 0.89], [6.74, 7.91, 0.43], [9.06, 5.66, 9.01], [0.43, 2.46, 5.5], [2.1, 5.73, 5.54], [1.43, 1.17, 10.79], [3.2, 8.23, 0.46], [2.23, 5.31, 2.41], [0.01, 3.67, 0.15], [8.19, 9.73, 8.25], [9.0, 1.62, 4.0], [9.68, 9.42, 5.41], [2.43, 2.28, 8.29], [5.61, 7.97, 8.45], [6.55, 1.47, 7.44], [8.85, 5.4, 1.15], [8.0, 6.94, 6.6]], "W": [[2.43, 7.42, 9.8], [0.08, 2.12, 3.81], [8.08, 0.81, 8.25], [8.68, 5.44, 7.29], [1.99, 10.36, 0.35], [2.98, 3.84, 8.94]], "Zn": [[6.53, 3.4, 8.62], [10.75, 1.1, 6.86], [7.87, 2.8, 5.37], [3.54, 4.43, 5.84], [9.14, 5.26, 3.11], [9.18, 8.03, 3.98], [1.22, 9.13, 7.65], [4.37, 8.97, 7.44], [4.87, 7.41, 1.23], [2.79, 1.17, 6.69], [5.29, 3.84, 0.34], [8.99, 3.35, 1.16], [6.77, 8.95, 9.57], [7.25, 5.99, 0.33], [10.27, 5.48, 10.56], [6.44, 3.21, 3.0], [4.76, 10.25, 1.22], [1.55, 3.79, 1.35], [7.15, 8.89, 2.08], [10.51, 1.91, 10.19], [9.94, 10.63, 1.87], [1.3, 6.4, 3.69], [0.76, 9.6, 4.82], [7.38, 1.23, 0.47], [6.45, 5.85, 4.19], [9.15, 8.53, 7.08], [3.4, 9.47, 3.61], [6.05, 0.55, 3.45], [3.28, 7.17, 5.35], [5.25, 6.16, 8.68], [0.94, 6.08, 7.01], [5.45, 0.8, 5.93], [6.01, 8.56, 4.57]]}}, "density": {"method": "The volume that VASP's r²SCAN+rVV10 gave after the learned potential's quench.", "known_error": "It was 4% from the measured density (root mean square) in 45 oxide glasses and dense films.", "g_per_cm3": 5.87}, "thermal_conductivity": {"method": "Calculated by the harmonic theory of Allen and Feldman, in r²SCAN+rVV10 without spin, by our plane-wave PAW DFT code. That relaxed the cell's atoms again at its volume, to 0.003 eV/Å, and found its force constants by perturbation theory, at 500 eV and Γ. They were interpolated to 4×4×4 wavevectors, with the long-ranged forces of the Born charges. A mode's diffusivity sums its couplings to the others by the heat flux, and we gave that sum's delta function a Gaussian's standard deviation of 0.93 meV, which is four spacings of the lower half of the modes. The modes have Bose–Einstein statistics, and the structure is frozen at every temperature. Anharmonicity, the long free paths of sound waves, any electrons' heat and a film's interfaces are left out.", "known_error": "It usually reads low, and it failed its check on films. For about 55 bulk oxide glasses at room temperature, it gave a median 0.8 of the measured value, and 0.65 to 1.1 for eight in ten. About a quarter of those were measured as diffusivities, which we multiplied by our own heat capacities. For 19 oxide and nitride films the median was 0.8 too, but that range was 0.5 to 1.6, and it predicted the changes between one laboratory's films no better than assuming none. In–Zn and In–Ga–Zn oxides read 0.45 to 0.75, and no oxide of Hf or Zr could be checked. Other temperatures are nearly unchecked, and the cold values can be much lower still, as Si₃N₄'s was at 100 K.", "at_300_k_w_per_m_k": 0.65, "along_x_y_and_z_at_300_k_w_per_m_k": [0.676, 0.682, 0.59], "by_temperature_w_per_m_k": {"100 K": 0.4, "150 K": 0.504, "200 K": 0.572, "250 K": 0.618, "300 K": 0.65, "400 K": 0.688, "500 K": 0.709, "600 K": 0.722}}, "dielectric_response": {"method": "Perturbation theory in r²SCAN+rVV10 by our DFT code, on a shifted 2×2×2 mesh, with the ions' part from the harmonic modes at Γ. One soft mode can dominate that part in a cell.", "known_error": "These weren't themselves checked against measurements. In 356 oxide cells both constants were a median 2% above those of a method in VASP, whose static constant erred by about 25% against measured oxides. That one was 1.6 to 1.8 times too high for five of nine films with much La or Zr, and only 0.4 to 0.6 of the four highest measured constants, those of Nb₂O₅, SrTa₂O₆, LaLuO₃ and a bismuth borate.", "electronic_dielectric_constant": 3.97, "static_dielectric_constant": 12.8, "mean_born_charges_e": {"Ga": 2.92, "O": -1.99, "W": 5.13, "Zn": 2.15}}, "run_times": ["r²SCAN+rVV10 relaxation, perturbation theory with a field and Allen–Feldman sums in our DFT code (100 atoms): 631 s on 16 vCPUs (AMD EPYC)."]}